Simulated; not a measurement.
{"formula": "RbSbB2O6", "space_group": "Cc", "property": "spontaneous polarisation and its reversal", "method": {"name": "r²SCAN, by the Berry phase along a path from a relaxed non-polar structure, at 0 K", "program": "The DFT code, with our own scripts for that structure, the path, the branch and the barrier", "known_error": "No measurement tests this route's polarisation, but those of 22 ferroelectric phases were typically 28% from the measured ones in our tests."}, "notes": ["The polarisation by this route is the change from the reference, a non-polar structure halfway to the reversed crystal, on the one branch that the Berry phase follows over 7 points of a path from there to the crystal, which are interpolated and not relaxed. It is the charge that this route carries, and one that moves other atoms, or turns whole molecules, can give another size or the opposite sign.", "The components add as vectors along the cell's oblique axes, and so aren't projections.", "The reference was relaxed with its symmetry held, and is given with its own axes, origin and order of sites.", "The ideal field comes from the path's steepest slope of the energy against the polarisation, with the whole crystal turning over at once. Real crystals switch at far lower fields, by moving the walls between domains, if they don't break down first.", "Of two far references that were found, DFT was given only the one that a learned potential, PET-OMat, chose after relaxing each itself. No value here is the potential's.", "The values leave out spin–orbit coupling.", "The remaining notes are on the crystal's structure and ground state.", "The gap in r²SCAN is typically 20 to 30% too narrow, by our tests."], "caution": "Some of these results are doubtful; see the notes after them.", "values": {"spontaneous_polarisation_μC_per_cm2": null, "switching_barrier_upper_bound_meV_per_atom": 545, "polar_well_depth_upper_bound_meV_per_atom": null, "ideal_switching_field_upper_bound_MV_per_cm": 277, "polarisation_by_this_route_μC_per_cm2": 72.7, "its_components_along_the_axes_μC_per_cm2": {"a": 63.4, "c": 87.8}, "quanta_between_branches_μC_per_cm2": {"a": 73.5, "c": 46.5}, "shifts_along_the_polarisation_Å": {"Rb": 0.04, "Sb": 0.66, "B1": 0.15, "B2": 0.67, "O1": 0.04, "O2": 0.39, "O3": 0.28, "O4": -0.1, "O5": 0.01, "O6": -0.62}, "reference_band_gap_eV": 2.06, "reference_energy_above_the_crystal_meV_per_atom": 464, "reference_structure": {"space_group": "C2/c", "cell": {"a": 11.725, "b": 7.92, "c": 6.258, "beta": 118.35}, "sites": [["Rb", "4a", 0, 0, 0], ["Sb", "4e", 0, 0.4568, 0.25], ["B", "4c", 0.25, 0.25, 0], ["B", "4d", 0.25, 0.25, 0.5], ["O", "8f", 0.0638, 0.3745, 0.6005], ["O", "8f", 0.1398, 0.267, 0.3153], ["O", "8f", 0.2231, 0.0969, 0.9401]]}}, "structure": {"cell": {"a": 11.761, "b": 7.181, "c": 7.447, "beta": 125.39}, "sites": [["Rb", "4a", 0, 0.0218, 0], ["Sb", "4a", 0.0923, 0.4862, 0.8337], ["B", "4a", 0.2928, 0.1333, 0.0046], ["B", "4a", 0.3253, 0.2067, 0.5923], ["O", "4a", 0.0939, 0.4187, 0.089], ["O", "4a", 0.1935, 0.2568, 0.8624], ["O", "4a", 0.2463, 0.0513, 0.4768], ["O", "4a", 0.2699, 0.3804, 0.5375], ["O", "4a", 0.4272, 0.1828, 0.154], ["O", "4a", 0.4633, 0.1971, 0.764]], "relaxed_in": "r²SCAN", "starting_structure": "a measured one from the Crystallography Open Database"}, "ground_state": {"method": "r²SCAN", "program": "dft", "energy_above_hull_meV_per_atom": 0, "magnetic_order": "none"}, "notes_on_the_results": {"notes": ["The polarisation is given as this route's and not as the crystal's, since the route breaks covalent bonds of B and O, and so doesn't show that a field could reverse the crystal.", "The shifts of the crystal's sites run from the reference to the crystal, and are measured from the mean of the O atoms. The largest shift in any direction is 0.98 Å, of O.", "The path has a hump, 60% of the way from the crystal to the reference. It may be far smaller or absent on a better path, and another route could be easier. Without the hump, the barrier would be the reference's own height.", "The path has a gap at every point that was calculated.", "The reference lies so high that it says little of how firmly the crystal is polar, and no depth is given for the polar well.", "The search went on to far references, which take a large shear, or a shift of over 1.2 Å for some atom or 0.56 Å as a root mean square. Their paths' values are printed only for comparison, since a real crystal may well not switch by so long a route.", "A far one, in space group C2/c, lies 465 meV per atom above the crystal. Its unrelaxed path's barrier is 465 meV per atom, and it carries 51.9 μC/cm².", "The remaining notes are on the crystal's structure and ground state.", "Learned potentials relaxed some other structures of this formula and put them higher, and DFT didn't calculate them, so one may still be lower."]}, "run_times": {"this_property": ["r²SCAN relaxation, 7 runs (20 atoms): from 6 s (36 k-points, 2 steps) to 33 s (48 k-points, 20 steps) on 16 vCPUs (AMD EPYC), summing to 1.8 min.", "r²SCAN single point, 2 runs (20 atoms): 8 s (150 k-points) and 14 s (180 k-points) on 16 vCPUs (AMD EPYC).", "r²SCAN single point with band energies, 2 runs (20 atoms, 36 k-points): 9 s (bands at 87 k-points) and 12 s (bands at 77 k-points) on 16 vCPUs (AMD EPYC).", "r²SCAN single point with band energies, 2 runs (20 atoms, 36 k-points, bands at 10 k-points): 10 to 13 s each on 4 vCPUs (AMD EPYC).", "r²SCAN single point with Berry-phase polarisation, 18 runs (20 atoms): from 30 s (5×5×5 k-mesh) to 75 s (6×6×6 k-mesh) on 16 vCPUs (AMD EPYC), summing to 14 min.", "The learned potential PET-OMat, screening of polarisation-switching paths (20 atoms, 2 paths): 34 s on 4 vCPUs (Intel Xeon).", "Together these used 4.4 vCPU-hours."]}}